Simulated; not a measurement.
{"formula": "Ru2AuZn9", "space_group": "P4/mmm", "property": "Mössbauer parameters", "of": {"nucleus": "99Ru"}, "method": {"name": "r²SCAN", "program": "dft", "known_error": "In our tests its isomer shifts missed 11 measured ones by 0.06 mm/s on average, of a range of 1.9."}, "notes": ["The parameters are for atoms at rest. Velocities are for the γ ray of 89.4 keV. The coupling is eQVzz, for the excited level's tabulated quadrupole moment Q of +231 mb (Stone, IAEA, INDC(NDS)-0833, 2021).", "The isomer shift is against Ru metal, from the density at the nucleus by a straight line that is fitted to the measured shifts of 11 sites. Four of those are complex ions, which we calculated in salts of our own choice. We haven't compared this nucleus's calculated couplings with measured ones.", "Spin–orbit coupling is left out, which can move the gradients at and beside Au. In our tests it moved some heavy elements' by next to nothing, and Bi's in Bi₂Se₃ by over half."], "caution": "Some of these results are doubtful; see the notes after them.", "values": {"sites": {"Ru": {"isomer_shift_mm_per_s": -0.69, "quadrupole_coupling_mm_per_s": -0.08, "Vzz_1e21_V_per_m2": -0.98, "asymmetry": 0, "Vzz_axis": "along c"}}}, "structure": {"cell": {"a": 3.788, "c": 11.632}, "sites": [["Ru", "2g", 0, 0, 0.3467], ["Au", "1a", 0, 0, 0], ["Zn", "1c", 0.5, 0.5, 0], ["Zn", "2e", 0, 0.5, 0.5], ["Zn", "2h", 0.5, 0.5, 0.3338], ["Zn", "4i", 0, 0.5, 0.1779]], "relaxed_in": "r²SCAN", "starting_structure": "a calculated one from the Alexandria database"}, "ground_state": {"method": "r²SCAN", "program": "dft", "energy_above_hull_meV_per_atom": 30, "magnetic_order": "none"}, "notes_on_the_results": {"notes": ["At Ru, a coarser mesh of k-points changes the quadrupole coupling by 0.01 mm/s.", "By Löwdin's projections, Ru's d orbitals hold 8.11 electrons, and dxy + dx²−y² − (dxz + dyz)/2 − dz² is +0.02, with z along the axis of Vzz. These counts move charge from anions to cations, so they compare only between sites with like neighbours, and to about 0.03 electron. A positive imbalance makes Vzz more positive, but uneven p orbitals, which aren't counted, often outweigh it."]}, "run_times": {"this_property": ["r²SCAN single point with electric field gradients (12 atoms, 1,152 k-points): 15 s on 16 vCPUs (AMD EPYC).", "r²SCAN single point with electric field gradients (12 atoms, 486 k-points): 23 s on 4 vCPUs (AMD EPYC).", "r²SCAN single point (12 atoms, 486 k-points): 32 s on 4 vCPUs (AMD EPYC).", "Together these used 7.7 vCPU-minutes."]}}